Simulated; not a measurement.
{"formula": "TaFeRuPt", "space_group": "Pmmm", "property": "Mössbauer parameters", "of": {"nucleus": "99Ru"}, "method": {"name": "r²SCAN", "program": "dft", "known_error": "In our tests its isomer shifts missed 11 measured ones by 0.06 mm/s on average, of a range of 1.9."}, "notes": ["The parameters are for atoms at rest. Velocities are for the γ ray of 89.4 keV. The coupling is eQVzz, for the excited level's tabulated quadrupole moment Q of +231 mb (Stone, IAEA, INDC(NDS)-0833, 2021).", "The hyperfine field rests on the calculated magnetic order, leaves out its orbital and dipolar parts, which can be as large, and isn't given as a value. In our tests on two oxides, with parallel spins, it was 0.9 and 2.9 times the measured one.", "The isomer shift is against Ru metal, from the density at the nucleus by a straight line that is fitted to the measured shifts of 11 sites. Four of those are complex ions, which we calculated in salts of our own choice. We haven't compared this nucleus's calculated couplings with measured ones.", "Spin–orbit coupling is left out, which can move the gradients at and beside Ta and Pt. In our tests it moved some heavy elements' by next to nothing, and Bi's in Bi₂Se₃ by over half.", "The gradients are those of the magnetic state, whose order, uneven filling of the orbitals or slight distortion can give a site a gradient or an asymmetry that the structure's symmetry forbids.", "Where the asymmetry is near 1, the signs and Vzz's axis say little.", "The remaining notes are on the crystal's structure and ground state.", "r²SCAN puts the magnetic metals Cr, Fe and Co too low in energy beside many of their compounds, so one that has been made can seem unstable, most of all where that element is among its competing phases.", "r²SCAN can give a metal moments that are too large, or that the real one lacks, and can choose the wrong order."], "values": {"sites": {"Ru": {"isomer_shift_mm_per_s": -0.15, "quadrupole_coupling_mm_per_s": -0.35, "Vzz_1e21_V_per_m2": -4.47, "asymmetry": 0.94, "Vzz_axis": "along c", "contact_hyperfine_field_T": null}}}, "structure": {"cell": {"a": 3.713, "b": 3.845, "c": 4.071}, "sites": [["Ta", "1a", 0, 0, 0], ["Fe", "1g", 0, 0.5, 0.5], ["Ru", "1f", 0.5, 0.5, 0], ["Pt", "1d", 0.5, 0, 0.5]], "relaxed_in": "r²SCAN", "starting_structure": "a calculated one from the Alexandria database"}, "ground_state": {"method": "r²SCAN", "program": "dft", "energy_above_hull_meV_per_atom": 40, "magnetic_order": "ferromagnetic"}, "notes_on_the_results": {"notes": ["At Ru the calculation gives a contact hyperfine field of −28.7 T, counted as positive along the crystal's net spin moment.", "By Löwdin's projections, Ru's d orbitals hold 7.47 electrons, and dxy + dx²−y² − (dxz + dyz)/2 − dz² is +0.02, with z along the axis of Vzz. These counts move charge from anions to cations, so they compare only between sites with like neighbours, and to about 0.03 electron. A positive imbalance makes Vzz more positive, but uneven p orbitals, which aren't counted, often outweigh it."]}, "run_times": {"this_property": ["r²SCAN single point with electric field gradients, 2 runs (4 atoms, spin-polarised): 65 s (6,720 k-points) and 2.2 min (16,800 k-points) on 16 vCPUs (AMD EPYC).", "r²SCAN single point (4 atoms, 3,744 k-points, spin-polarised): 37 s on 16 vCPUs (AMD EPYC).", "Together these used 62 vCPU-minutes."]}}